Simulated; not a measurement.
{"formula": "BaRuSbO6", "space_group": "P312", "property": "infrared spectrum", "method": {"name": "r²SCAN, from the harmonic vibrations at Γ and the Born charges, with those charges from Berry phases, and with the electronic permittivity in HSE06", "program": "dft", "known_error": "In our tests of r²SCAN on 200 measured infrared and Raman lines of 41 crystals, half of the frequencies were within 1.6% and nine in ten within 7%, soft ones worst, but no intensity was compared with a measurement; none of those tests was on a magnet."}, "notes": ["In our tests HSE06's electronic permittivity was 5% below the measured one in MnO, and 7 to 25% below PBEsol+U's in four oxides.", "By symmetry, the optical modes are 3A1, seen in Raman spectra alone; 5A2, seen in infrared spectra alone; and 8E, seen in both Raman and infrared spectra.", "Only a few kinds of bond are examined in naming a mode's motion, so it may also stretch others.", "The magnetic order has less symmetry than the atoms, and the modes are averaged over its domains, so any splitting that it causes is left out.", "The lines are at their harmonic, transverse frequencies. Stability away from Γ wasn't calculated. Intensities are areas, averaged over directions and for a mole of the formula as it's written. A relative one has the largest as 100, and is null where symmetry forbids the line. Brackets give the direction of the field that is absorbed. Only the main shares of the kinetic energy are given.", "The values leave out spin–orbit coupling.", "The remaining notes are on the crystal's structure and ground state.", "The magnetic orders were compared without spin–orbit coupling, which is strong on Ru, and can change which is lowest.", "r²SCAN can choose the wrong magnetic order, or give one to a crystal that really has none."], "caution": "The crystal's structure or ground state is in some doubt; see the notes after the results.", "values": {"infrared_active_lines": 13, "strongest_line_cm-1": 468, "its_intensity_km_per_mol": 3626, "total_intensity_km_per_mol": 7485, "highest_polar_longitudinal_frequency_cm-1": 684, "lines": [{"frequency_cm-1": 92, "symmetry": "E (⊥ c)", "relative_intensity": 4, "raman_active": true, "kinetic_energy": "Ba 70%"}, {"frequency_cm-1": 114, "symmetry": "A2 (∥ c)", "relative_intensity": 4, "raman_active": false, "kinetic_energy": "Ba 62%, O 24%"}, {"frequency_cm-1": 149, "symmetry": "A2 (∥ c)", "relative_intensity": 0, "raman_active": false, "kinetic_energy": "Sb 53%, Ru 41%"}, {"frequency_cm-1": 201, "symmetry": "E (⊥ c)", "relative_intensity": 2, "raman_active": true, "kinetic_energy": "O 96%"}, {"frequency_cm-1": 242, "symmetry": "A2 (∥ c)", "relative_intensity": 0, "raman_active": false, "kinetic_energy": "O 81%"}, {"frequency_cm-1": 284, "symmetry": "A1", "relative_intensity": null, "raman_active": true, "kinetic_energy": "O 100%"}, {"frequency_cm-1": 286, "symmetry": "E (⊥ c)", "relative_intensity": 33, "raman_active": true, "kinetic_energy": "O 60%, Sb 37%"}, {"frequency_cm-1": 328, "symmetry": "E (⊥ c)", "relative_intensity": 1, "raman_active": true, "kinetic_energy": "Ru 45%, O 40%"}, {"frequency_cm-1": 468, "symmetry": "E (⊥ c)", "relative_intensity": 100, "raman_active": true, "kinetic_energy": "O 87%", "motion": "stretches Ru–O"}, {"frequency_cm-1": 510, "symmetry": "E (⊥ c)", "relative_intensity": 33, "raman_active": true, "kinetic_energy": "O 93%", "motion": "stretches Sb–O"}, {"frequency_cm-1": 524, "symmetry": "E (⊥ c)", "relative_intensity": 0, "raman_active": true, "kinetic_energy": "O 99%", "motion": "stretches Ru–O"}, {"frequency_cm-1": 540, "symmetry": "A2 (∥ c)", "relative_intensity": 0, "raman_active": false, "kinetic_energy": "O 95%", "motion": "stretches Sb–O"}, {"frequency_cm-1": 593, "symmetry": "A2 (∥ c)", "relative_intensity": 27, "raman_active": false, "kinetic_energy": "O 73%, Ru 18%", "motion": "stretches Ru–O"}, {"frequency_cm-1": 636, "symmetry": "A1", "relative_intensity": null, "raman_active": true, "kinetic_energy": "O 100%", "motion": "stretches Sb–O"}, {"frequency_cm-1": 641, "symmetry": "E (⊥ c)", "relative_intensity": 0, "raman_active": true, "kinetic_energy": "O 94%", "motion": "stretches Sb–O"}, {"frequency_cm-1": 671, "symmetry": "A1", "relative_intensity": null, "raman_active": true, "kinetic_energy": "O 100%", "motion": "stretches Ru–O"}]}, "structure": {"cell": {"a": 5.273, "c": 5.782}, "sites": [["Ba", "1a", 0, 0, 0], ["Ru", "1d", "1/3", "2/3", 0.5], ["Sb", "1f", "2/3", "1/3", 0.5], ["O", "6l", 0.0054, 0.3849, 0.6901]], "relaxed_in": "r²SCAN", "starting_structure": "a calculated one from the Alexandria database"}, "ground_state": {"method": "r²SCAN", "program": "dft", "energy_above_hull_meV_per_atom": 26, "magnetic_order": "antiferromagnetic"}, "notes_on_the_results": {"notes": ["The Born charges, as means over directions and each element's atoms, are 2.98 for Ba, 4.72 for Ru, 4.71 for Sb and −2.07 for O. A line's dipole needn't follow from the mean Born charges, since their principal values run from 2.53 to 3.89 for Ba, from 3.11 to 5.52 for Ru, from 1.65 to 6.23 for Sb and from −3.52 to −0.97 for O.", "The remaining notes are on the crystal's structure and ground state.", "A non-collinear magnetic order, of which none was calculated, is likely to be lower.", "Without a U, the gap in r²SCAN of a compound with moments on an open d shell can be several times too narrow."]}, "run_times": {"this_property": ["r²SCAN finite-difference Γ-point phonons with their ground state (18 atoms, 90 k-points, spin-polarised): 9.8 min on 16 vCPUs (Intel Xeon).", "r²SCAN single point with Berry-phase polarisation, 28 runs (18 atoms, 196 k-points, spin-polarised): 32 s to 1.8 min each on 16 vCPUs (Intel Xeon), summing to 31 min.", "HSE06 single point (18 atoms, 36 k-points, spin-polarised): 74 s on 16 vCPUs (Intel Xeon).", "HSE06 DFPT permittivity and Born charges with their ground state (18 atoms, 36 k-points, further k-points of its own for the field's response, spin-polarised): 11 min on 32 vCPUs (Intel Xeon).", "Together these used 17 vCPU-hours."]}}